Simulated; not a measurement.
{"material": "amorphous SiO₂/largely crystalline HfO₂ with an oxide layer of 75% Li and 25% Na", "family": "dipole layers between amorphous silica and largely crystalline hafnia", "design": {"dopant": "Li", "codopant": "Na", "share": 25}, "added_cations_1e14_per_cm2": {"Li": 5.44, "Na": 1.81}, "method": "Learned potentials made this structure. NEP89 quenched the two films, and PET-MAD relaxed them, and then, with every mass set to 25 u, melted the middle of the stack at 5000 K, held it at 3200 K for 4.5 ps, cooled it to 1400 K in 9 ps and then to 100 K, and relaxed it. r²SCAN at 500 eV (PAW, Γ point, dipole correction) then relaxed it for up to 12 steps, towards 0.12 eV/Å. Atoms tagged 0 stayed where the potentials put them, and those tagged 2 moved as one body. The undoped stacks' and crystalline oxides' values were calculated beforehand in the DFT code, with the same PAW files. A threshold shift is the vacuum step of a blank, which is the same stack with a layer of HfO₂, less this stack's.", "check_against_measurements": "This method missed its check: for six elements, differences between mean shifts were 0.32 V off, where 0.25 was allowed and predicting no change gives 0.44. That supports a large change's direction, and not its size. The other quantities are unchecked. No measured shift was compared for Li. No measured shift was compared for Na.", "limits": "There is no silicon channel, gate metal or fixed charge, and the layer was put at the interface by hand. The potentials have no explicit long-range electrostatics. PET-MAD's energies favour large dipoles more than r²SCAN's do, so it probably exaggerates differences between layers. The slab's free faces can set its gap. The melt's height is fixed by an assumed volume for each oxide, which the added thickness mostly repeats.", "note": "This is one small glass. Its step scatters from glass to glass by 0.6 to 1.2 V, depending on the layer, so only the mean of many is a prediction. A state's shares are as the DFT code divides it among the atoms, and another division would give other shares.", "zero_of_the_shifts": "The blank only adds HfO₂ to HfO₂, which should shift nothing, yet its vacuum step lies 0.26 ± 0.05 V from that of the stack with no layer, for an unknown cause. So the zero of these shifts is unsure by about that much, and those from the blank were mostly more negative than the measured ones.", "threshold_shift_of_all_cells_V": {"mean": -1.028, "standard_error": 0.078, "cells": 127, "mean_from_the_stack_with_no_layer": -0.762}, "r2SCAN": {"vacuum_step_hafnia_less_silica_eV": 1.555, "slab_gap_eV": 2.809, "highest_filled_state_shares": {"O": 0.96, "Si": 0.0, "Hf": 0.04, "Na": 0.0, "Li": 0.0}, "lowest_empty_state_shares": {"O": 0.73, "Si": 0.24, "Hf": 0.0, "Na": 0.0, "Li": 0.03}, "threshold_shift_V": -2.845, "largest_force_left_eV_per_angstrom": 0.12, "dopants": {"Li": {"effective_coordination_number": 3.34, "oxygen_bond_angstrom": 2.049, "share_of_its_oxygens_on_Si": 0.43, "share_of_its_oxygens_on_Hf": 0.57}, "Na": {"effective_coordination_number": 3.09, "oxygen_bond_angstrom": 2.334, "share_of_its_oxygens_on_Si": 0.33, "share_of_its_oxygens_on_Hf": 1.0}}, "Si_O_Si_bridges": 45, "oxygens_on_one_Si": 6, "O_O_bonds": 0}, "structure_from_the_learned_potentials": {"cell_angstrom": [10.5, 10.5, 28.0], "elements": "O Si O Si O O O Si Si Si Si O O O O O O O Si O O O O O O O O Si Si O O O Si Si Si Si O O O O O Si O Si Si O O Si O O O Si Si Si O O Si O O O O O O O O O O Si Si O O Si O O O Hf Hf O O O O Hf Hf O O Hf O O O Hf Hf O Hf O O O O O O Hf Hf Hf O Hf Hf O O O O O O O O O Hf Hf Hf O O O O Hf Hf O O O Hf O O Hf O Hf Hf O Hf O O O O Hf O O O O Na Na O Li O O O Li Li Li Li Li", "tags": "000111001000100001110011001000101100001100001110000111111100111110111110122111221122221221111121112222111211111111122221222222111121212122122222111111111111", "positions_angstrom": [[5.39, 8.342, 5.991], [2.246, 3.444, 6.075], [2.34, 6.485, 8.059], [2.611, 8.964, 11.488], [9.083, 5.206, 10.837], [6.562, 9.442, 16.868], [1.194, 2.421, 5.357], [0.856, 8.887, 6.573], [7.783, 4.446, 10.248], [4.861, 2.137, 6.689], [2.404, 6.354, 6.43], [0.125, 1.775, 7.682], [9.465, 9.688, 10.767], [1.341, 10.381, 6.136], [5.27, 7.155, 8.306], [6.27, 3.005, 6.701], [5.158, 4.375, 8.55], [3.202, 3.867, 10.037], [1.964, 1.366, 11.26], [5.86, 6.934, 12.596], [3.773, 2.955, 5.782], [7.704, 4.504, 8.585], [6.251, 9.472, 12.875], [3.979, 5.298, 11.782], [3.962, 6.274, 6.061], [1.108, 8.76, 8.171], [2.642, 7.981, 10.167], [6.443, 4.4, 7.554], [5.823, 9.786, 6.604], [7.312, 9.922, 6.016], [7.179, 0.389, 10.258], [1.628, 7.661, 5.835], [5.536, 5.367, 12.294], [6.803, 1.755, 11.062], [0.986, 2.712, 8.662], [5.941, 8.342, 9.162], [6.418, 5.698, 6.562], [5.719, 9.681, 8.233], [2.959, 0.031, 11.085], [1.115, 8.844, 12.045], [4.353, 1.982, 8.24], [0.433, 1.247, 6.179], [5.031, 0.62, 6.131], [8.786, 10.09, 6.568], [10.397, 9.944, 12.108], [5.221, 8.59, 10.571], [3.708, 8.481, 12.569], [1.553, 7.498, 9.072], [9.752, 8.802, 6.305], [9.444, 0.815, 5.716], [1.853, 4.984, 5.74], [2.664, 4.249, 12.066], [0.13, 5.156, 10.345], [5.302, 8.375, 12.224], [0.578, 0.918, 11.937], [2.637, 2.562, 12.075], [6.479, 0.324, 13.788], [5.346, 2.252, 10.468], [0.121, 3.906, 9.309], [8.699, 10.322, 8.184], [7.538, 8.365, 9.455], [6.446, 5.049, 10.941], [2.458, 4.459, 13.655], [0.35, 6.633, 9.679], [1.651, 1.71, 9.72], [2.088, 3.343, 7.674], [1.277, 4.951, 11.446], [8.291, 9.832, 9.679], [4.449, 3.155, 9.406], [7.895, 2.883, 10.698], [6.73, 1.497, 12.638], [5.295, 6.881, 6.704], [7.975, 4.177, 15.314], [7.71, 0.602, 22.639], [7.381, 9.352, 20.826], [5.196, 5.951, 18.423], [9.344, 9.759, 15.506], [9.194, 7.779, 15.452], [10.15, 0.607, 22.588], [4.853, 9.359, 20.629], [5.167, 0.545, 14.676], [2.098, 5.737, 18.44], [1.019, 4.102, 21.114], [2.458, 4.101, 22.641], [4.9, 7.607, 22.588], [8.855, 5.853, 22.214], [5.824, 4.446, 13.534], [7.709, 4.102, 22.643], [2.132, 2.352, 20.826], [7.286, 2.424, 18.519], [9.503, 4.649, 16.381], [1.012, 4.029, 19.027], [5.915, 4.091, 15.529], [3.645, 10.421, 17.363], [2.459, 0.602, 22.64], [9.734, 9.896, 13.516], [5.899, 5.779, 16.541], [1.77, 2.387, 17.157], [7.382, 2.354, 20.827], [3.604, 5.852, 22.215], [3.605, 9.351, 22.214], [6.269, 4.104, 21.116], [7.734, 0.36, 14.782], [10.405, 7.604, 17.254], [7.524, 9.499, 18.612], [2.131, 9.352, 20.826], [3.621, 7.149, 18.333], [8.674, 0.973, 18.752], [8.933, 6.225, 17.545], [6.482, 4.228, 19.039], [10.194, 0.921, 16.491], [8.976, 3.418, 17.852], [6.339, 2.331, 16.756], [9.148, 9.136, 17.643], [10.49, 2.041, 18.36], [1.018, 0.603, 21.115], [8.855, 2.353, 22.216], [10.15, 4.108, 22.585], [10.104, 2.36, 20.63], [6.189, 0.634, 18.891], [7.71, 7.602, 22.64], [1.019, 7.603, 21.112], [8.855, 9.352, 22.215], [2.459, 7.601, 22.638], [10.103, 9.362, 20.629], [10.103, 5.861, 20.629], [5.378, 0.481, 16.663], [2.158, 1.088, 14.9], [1.153, 0.561, 18.931], [1.762, 0.315, 16.686], [2.132, 5.851, 20.826], [2.208, 3.019, 15.196], [6.269, 7.603, 21.114], [3.723, 4.574, 18.374], [6.268, 0.602, 21.114], [0.972, 7.429, 18.967], [7.382, 5.852, 20.828], [10.15, 7.608, 22.585], [6.529, 7.644, 19.009], [3.604, 2.352, 22.216], [4.854, 2.358, 20.632], [4.899, 4.107, 22.587], [4.9, 0.604, 22.586], [4.853, 5.861, 20.631], [1.5, 6.388, 14.435], [9.147, 2.275, 14.369], [0.894, 9.059, 16.127], [4.57, 0.397, 9.592], [0.277, 3.709, 15.204], [4.084, 3.381, 15.694], [1.032, 5.915, 16.697], [7.52, 7.098, 16.371], [8.661, 5.671, 19.282], [3.828, 5.662, 9.694], [2.919, 2.882, 18.745], [3.639, 9.041, 18.938]]}, "structure_after_r2SCAN": {"cell_angstrom": [10.5, 10.5, 28.0], "elements": "O Si O Si O O O Si Si Si Si O O O O O O O Si O O O O O O O O Si Si O O O Si Si Si Si O O O O O Si O Si Si O O Si O O O Si Si Si O O Si O O O O O O O O O O Si Si O O Si O O O Hf Hf O O O O Hf Hf O O Hf O O O Hf Hf O Hf O O O O O O Hf Hf Hf O Hf Hf O O O O O O O O O Hf Hf Hf O O O O Hf Hf O O O Hf O O Hf O Hf Hf O Hf O O O O Hf O O O O Na Na O Li O O O Li Li Li Li Li", "tags": "000111001000100001110011001000101100001100001110000111111100111110111110122111221122221221111121112222111211111111122221222222111121212122122222111111111111", "positions_angstrom": [[5.39, 8.342, 5.991], [2.246, 3.444, 6.075], [2.34, 6.485, 8.059], [2.566, 8.984, 11.516], [9.042, 5.218, 10.81], [6.225, 9.354, 16.719], [1.194, 2.421, 5.357], [0.856, 8.887, 6.573], [7.738, 4.445, 10.254], [4.861, 2.137, 6.689], [2.404, 6.354, 6.43], [0.125, 1.775, 7.682], [9.491, 9.683, 10.701], [1.341, 10.381, 6.136], [5.27, 7.155, 8.306], [6.27, 3.005, 6.701], [5.158, 4.375, 8.55], [3.151, 3.843, 9.946], [1.922, 1.386, 11.274], [5.777, 6.868, 12.599], [3.773, 2.955, 5.782], [7.704, 4.504, 8.585], [6.21, 9.424, 12.832], [3.866, 5.279, 11.76], [3.962, 6.274, 6.061], [1.108, 8.76, 8.171], [2.601, 8.003, 10.184], [6.443, 4.4, 7.554], [5.823, 9.786, 6.604], [7.312, 9.922, 6.016], [7.167, 0.39, 10.246], [1.628, 7.661, 5.835], [5.436, 5.314, 12.256], [6.766, 1.751, 11.056], [0.986, 2.712, 8.662], [5.941, 8.342, 9.162], [6.418, 5.698, 6.562], [5.719, 9.681, 8.233], [2.928, 0.05, 11.11], [1.073, 8.873, 12.07], [4.353, 1.982, 8.24], [0.433, 1.247, 6.179], [5.031, 0.62, 6.131], [8.786, 10.09, 6.568], [10.338, 9.958, 12.095], [5.202, 8.546, 10.562], [3.67, 8.467, 12.561], [1.553, 7.498, 9.072], [9.752, 8.802, 6.305], [9.444, 0.815, 5.716], [1.853, 4.984, 5.74], [2.551, 4.29, 12.174], [0.092, 5.164, 10.332], [5.255, 8.322, 12.219], [0.531, 0.926, 11.924], [2.567, 2.616, 12.068], [6.309, 0.292, 13.745], [5.317, 2.243, 10.448], [0.121, 3.906, 9.309], [8.699, 10.322, 8.184], [7.536, 8.365, 9.438], [6.378, 5.047, 10.905], [2.302, 4.505, 13.724], [0.336, 6.628, 9.643], [1.624, 1.693, 9.717], [2.088, 3.343, 7.674], [1.22, 4.975, 11.448], [8.279, 9.833, 9.674], [4.429, 3.158, 9.392], [7.856, 2.886, 10.706], [6.617, 1.463, 12.609], [5.295, 6.881, 6.704], [7.741, 4.097, 15.205], [7.301, 0.499, 22.497], [6.973, 9.249, 20.683], [4.85, 5.85, 18.269], [9.086, 9.654, 15.424], [8.914, 7.681, 15.288], [9.742, 0.504, 22.446], [4.444, 9.256, 20.487], [4.948, 0.477, 14.548], [1.759, 5.64, 18.359], [0.61, 3.999, 20.972], [2.05, 3.998, 22.499], [4.491, 7.504, 22.445], [8.446, 5.749, 22.072], [5.656, 4.295, 13.416], [7.301, 3.999, 22.501], [1.723, 2.249, 20.684], [6.959, 2.33, 18.408], [9.239, 4.558, 16.312], [0.628, 3.934, 18.874], [5.687, 3.953, 15.429], [3.331, 10.267, 17.238], [2.051, 0.498, 22.498], [9.546, 9.886, 13.423], [5.578, 5.654, 16.392], [1.516, 2.279, 17.088], [6.973, 2.251, 20.685], [3.195, 5.749, 22.073], [3.196, 9.248, 22.072], [5.86, 4.001, 20.973], [7.539, 0.331, 14.75], [10.079, 7.509, 17.163], [7.172, 9.405, 18.481], [1.723, 9.249, 20.684], [3.274, 7.046, 18.199], [8.318, 0.844, 18.632], [8.594, 6.135, 17.414], [6.119, 4.128, 18.887], [9.906, 0.85, 16.383], [8.636, 3.297, 17.728], [6.094, 2.22, 16.619], [8.786, 9.018, 17.499], [10.147, 1.936, 18.252], [0.609, 0.499, 20.973], [8.447, 2.25, 22.074], [9.742, 4.005, 22.442], [9.696, 2.256, 20.488], [5.812, 0.546, 18.721], [7.301, 7.499, 22.498], [0.61, 7.5, 20.97], [8.446, 9.249, 22.073], [2.05, 7.498, 22.496], [9.694, 9.258, 20.486], [9.694, 5.758, 20.487], [5.052, 0.394, 16.572], [1.877, 1.003, 14.822], [0.799, 0.438, 18.784], [1.46, 0.207, 16.618], [1.723, 5.748, 20.684], [1.963, 2.916, 15.192], [5.86, 7.499, 20.972], [3.364, 4.471, 18.219], [5.86, 0.499, 20.972], [0.623, 7.349, 18.849], [6.973, 5.748, 20.686], [9.742, 7.504, 22.443], [6.171, 7.531, 18.856], [3.196, 2.248, 22.074], [4.445, 2.255, 20.49], [4.491, 4.003, 22.445], [4.491, 0.501, 22.444], [4.444, 5.758, 20.488], [1.067, 6.273, 14.416], [8.968, 2.151, 14.455], [0.581, 8.962, 16.038], [4.553, 0.413, 9.67], [0.052, 3.668, 15.115], [3.875, 3.208, 15.584], [0.69, 5.83, 16.614], [7.22, 6.972, 16.224], [8.206, 5.609, 19.15], [3.732, 5.622, 9.751], [2.616, 2.782, 18.688], [3.289, 8.909, 18.818]]}, "run_times": ["melt and quench of 2 cells with the learned potential PET-MAD, 64 runs (156 atoms): 2,222 to 4,991 s each on 4 vCPUs (AMD EPYC, Intel Xeon).", "r²SCAN relaxation, 127 runs (156 atoms): 95 to 758 s each on 16 vCPUs (AMD EPYC, Intel Xeon).", "HSE06 single point, 4 runs (156 atoms): 324 to 595 s each on 16 vCPUs (AMD EPYC, Intel Xeon)."]}